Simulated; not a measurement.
{"formula": "MgPdP", "space_group": "P2_1/m", "property": "orbital make-up of the electronic states", "method": {"name": "r²SCAN, with Löwdin's projections of the states", "program": "our DFT code", "known_error": "In our tests on 61 crystals, our DFT code and VASP agreed within 0.05 eV on a centre and 1 point on a share nine times in ten, but another choice of orbitals often changes a share by 10 to 60% of itself, and typically moves a centre by 0.1 eV, or by 0.3 for an early metal's d and 0.7 for a metal's p."}, "notes": ["Our DFT code projects the states on free atoms' orbitals, made orthogonal by Löwdin's method, and our own script averages over energy, so counts and shares are approximate.", "A shell's centre is the mean energy of the middle 80% of its filled states, over all its element's atoms, and its marks are the means around their 10% and 90% points. Its count includes its share of the bonds, so a formally empty shell has one too.", "Energies are from the Fermi level, and states are counted down to −12 eV, or −17 for P 3p. A shell may have gaps between its marks, so its centre is a mean and needn't be a level. Weight in a distant band can pull a mark far out, and the centre too.", "Densities of states are of both spins, and are converged to about 5%, except beside narrow peaks and in dips. Those at the Fermi level are averaged over about 0.1 eV, so beside a steep edge they take in its tail.", "The rest of the states lies in shells that aren't named, such as most elements' outer s, or in no orbital, as between the atoms. Most metals' empty p shells aren't projected on, so their neighbours' counts and shares take in part of that weight."], "caution": "The crystal's structure or ground state is in some doubt; see the notes after the results.", "structure": {"cell": {"a": 6.404, "b": 3.844, "c": 11.458, "beta": 90.58}, "sites": [["Mg", "2e", 0.019, 0.25, 0.2858], ["Mg", "2e", 0.5294, 0.25, 0.3799], ["Mg", "2e", 0.6525, 0.25, 0.0851], ["Pd", "2e", 0.0278, 0.25, 0.9095], ["Pd", "2e", 0.1614, 0.25, 0.5434], ["Pd", "2e", 0.6596, 0.25, 0.7798], ["P", "2e", 0.2473, 0.25, 0.0834], ["P", "2e", 0.2788, 0.25, 0.7494], ["P", "2e", 0.7734, 0.25, 0.5798]], "relaxed_in": "r²SCAN", "starting_structure": "a calculated one from the Alexandria database"}, "values": {"filled_shells": {"Pd 4d": {"electrons_per_atom": 9.3, "centre_eV": -3.71, "lower_mark_eV": -5.8, "upper_mark_eV": -1.6}, "P 3p": {"electrons_per_atom": 4.3, "centre_eV": -3.96, "lower_mark_eV": -6.4, "upper_mark_eV": -0.7}}, "states_at_the_fermi_level_per_eV_per_atom": 0.42, "mean_states_per_eV_per_atom_in_ranges_from_the_fermi_level": {"−1.5 to 0 eV": 0.47, "−0.3 to 0 eV": 0.42, "0 to 0.3 eV": 0.39, "0 to 1.5 eV": 0.22}, "shares_at_the_fermi_level_percent": {"P 3p": 51, "Pd 4d": 34, "the rest": 15}, "states_at_the_fermi_level_per_eV_per_atom_of_its_element": {"Pd 4d": 0.42, "P 3p": 0.65}}, "ground_state": {"method": "r²SCAN", "program": "our DFT code", "energy_above_hull_meV_per_atom": 53, "magnetic_order": "none"}, "notes_on_the_results": {"notes": ["Within 1.5 eV of the Fermi level the density of states, per eV and atom and averaged over about 0.1 eV, is highest (0.52) at −1.05 eV. Within 1.5 eV of the Fermi level it is lowest (0.028) at the upper end of that range.", "The remaining notes are on the crystal's structure and ground state.", "Another structure of this formula, one from Alexandria in space group P-62m, lies 7 meV per atom below the crystal."]}, "run_times": {"this_property": ["Our DFT code, r²SCAN single point with density of states (18 atoms, 162 k-points, 1,020-point k-mesh for the density of states): 85 s on 16 vCPUs (Intel Xeon)."]}}